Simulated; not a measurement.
{"material": "WP₂ on Si(111)", "family": "metallic compounds on silicon and germanium", "design": {"semiconductor": "Si", "face": "(111)", "contact": "WP2"}, "name": "WP₂ on Si(111)", "semiconductor": "Si", "semiconductor_face": "(111)", "contact": "WP2", "contact_structure": "relaxed from COD 1537273", "contact_space_group": "Cmc2_1", "spin": "none, so any magnetic order is left out", "terminating_element": null, "segregated_element": null, "method": "Periodic cells of alternating semiconductor and contact, each with two interfaces and its own orientation of the contact, which takes the strain. The learned potential PET-MAD chose each cell's endings and arrangement. Our DFT code then relaxed all but the semiconductor's middle in r²SCAN (PAW, 480 eV). A barrier joins r²SCAN's Fermi level to the bulk's HSE06 band edges through the electrostatic potential in that middle, with spin–orbit coupling in the valence edge. It and the interface energy are means of the cell's two interfaces. The interface energy is against the bulk semiconductor and the strained contact, whose strain energy is the learned potential's, at the chemical potentials given, which are in the middle of any range that is left free, and against the pure element for any added atoms. That with no reservoir has each cell at the potentials that favour it least, of those that the two crystals allow. A relaxation has settled once its forces are under 0.12 eV/Å and the next step promises under 0.03 eV, or once they are under 0.35 eV/Å and two steps have gained under 0.03 eV.", "check_against_measurements": {"summary": "This method failed its comparison with measurements on such contacts. Against published barriers of 12 compound contacts on Si and Ge, half of them sputtered nitrides and most with one reading, it was 0.30 eV off (root mean square). The difference between two contacts was 0.36 eV off, which is worse than the 0.26 eV of predicting none, and had the right sign in only 7 of 18 pairs that differ by 0.2 eV or more. Three of the nitrides, including the worst miss, had an amorphous layer at the interface, which the calculation lacks, but it fails without them too. SiGe and interface energies are unchecked. So these values are this method's, and aren't known to be a real contact's.", "properties": {}}, "notes": ["every interface is clean and at 0 K; the search lets the outer 3 to 4 Å of each crystal mix, which for a reactive metal can take up most or all of the contact, as that may be only 11 Å thick", "the search is short and can miss the lowest arrangement, and the barriers have no image lowering or band bending", "the k-mesh is shifted to leave out the zone's centre, so states at a band's very edge aren't sampled; a negative barrier means that the Fermi level lies in the band, and its size is rough", "VASP supplied the band edges' small steps from the k-mesh to the true extrema, and the spin–orbit shift"], "electron_barrier_eV": 0.48, "hole_barrier_eV": 0.64, "hse06_band_gap_eV": 1.12, "interface_energy_J_per_m2": 1.38, "interface_energy_with_no_reservoir_J_per_m2": 1.54, "values_are": "means over the cells", "cells_without_a_result": 0, "barrier_standard_error_eV": 0.11, "barrier_standard_error_is": "from these cells' scatter", "chemical_potentials_against_the_elements_eV": {"Si": 0.0, "W": -0.61, "P": -0.3}, "cells": [{"contact_face": "(111)", "contact_strains_percent": [1.2, -0.7], "area_angstrom2": 102.5, "formula": "P62Si120W30", "electron_barrier_eV": 0.56, "hole_barrier_eV": 0.56, "interface_energy_J_per_m2": 1.49, "rough_electron_barriers_at_the_semiconductors_upper_and_lower_faces_from_the_field_in_its_middle_eV": [0.76, 0.37], "k_mesh": [4, 2, 1], "largest_force_eV_per_angstrom": 0.113, "relaxation_settled": true, "thickest_mixed_layer_angstrom": 0.0, "contact_atoms": 92, "contact_atoms_over_3.6_angstrom_from_the_semiconductors": 57, "structure_from_the_learned_potential": {"lattice_angstrom": [[-7.693, 0.0, 0.0], [3.846, -13.324, 0.0], [2.346, -0.87, 37.291]], "species": ["P", "P", "P", "W", "W", "W", "P", "P", "P", "W", "W", "W", "P", "P", "P", "P", "P", "P", "P", "P", "Si", "Si", "Si", "Si", "Si", "Si", "Si", "Si", "Si", "Si", "Si", "Si", "Si", "Si", "Si", "Si", "Si", "Si", "Si", "Si", "Si", "Si", "Si", "Si", "Si", "Si", "Si", "Si", "Si", "Si", "Si", "Si", "Si", "Si", "Si", "Si", "Si", "Si", "Si", "Si", "Si", "Si", "Si", "Si", "Si", "Si", "Si", "Si", "Si", "Si", "Si", "Si", "Si", "Si", "Si", "Si", "Si", "Si", "Si", "Si", "Si", "Si", "Si", "Si", "Si", "Si", "Si", "Si", "Si", "Si", "Si", "Si", "Si", "Si", "Si", "Si", "Si", "Si", "Si", "Si", "Si", "Si", "Si", "Si", "Si", "Si", "Si", "Si", "Si", "Si", "Si", "Si", "Si", "Si", "Si", "Si", "Si", "Si", "Si", "Si", "Si", "Si", "Si", "Si", "Si", "Si", "Si", "Si", "Si", "Si", "Si", "Si", "Si", "Si", "Si", "Si", "Si", "Si", "Si", "Si", "P", "P", "P", "W", "W", "W", "P", "P", "P", "P", "P", "W", "P", "W", "P", "P", "P", "W", "P", "P", "P", "W", "W", "W", "P", "P", "P", "P", "P", "P", "W", "W", "W", "P", "P", "P", "P", "P", "P", "W", "W", "W", "P", "P", "P", "P", "P", "P", "W", "W", "W", "P", "P", "P", "P", "P", "P", "W", "W", "W", "P", "P", "P", "P", "P", "P", "W", "W", "W", "P", "P", "P"], "cartesian_positions_angstrom": [[1.215, -10.148, -13.69], [-6.473, -1.284, -13.649], [-2.58, -5.75, -13.618], [-0.866, -7.498, -13.386], [2.909, -11.912, -13.35], [-4.747, -3.027, -13.252], [-1.644, -9.801, -13.006], [-1.48, -0.912, -12.711], [-5.291, -5.365, -12.694], [-0.213, -2.971, -12.626], [-3.971, -7.441, -12.551], [-0.265, -11.81, -12.583], [-2.504, -3.811, -12.499], [-2.61, -12.763, -12.444], [1.374, -8.387, -12.365], [0.258, -5.419, -12.32], [-3.639, -1.012, -12.297], [-3.656, -9.929, -12.214], [1.754, -11.852, -11.125], [-1.861, -7.806, -11.103], [-6.028, -2.867, -10.919], [1.027, -9.818, -10.547], [-1.353, -10.024, -10.545], [-6.497, -0.581, -10.477], [-0.298, -13.221, -10.443], [-2.25, -4.42, -10.343], [-3.648, -6.358, -10.377], [-0.578, -6.066, -10.345], [-5.793, -3.332, -8.487], [-7.551, -0.054, -8.374], [1.863, -9.917, -8.296], [-1.995, -3.359, -8.251], [-1.91, -10.064, -8.242], [0.014, -6.625, -8.154], [-3.732, -0.0, -8.167], [-3.838, -6.696, -8.106], [2.05, -12.182, -7.541], [0.0, -2.261, -7.529], [-3.908, -2.245, -7.496], [-3.854, -8.94, -7.484], [-5.75, -5.493, -7.473], [-1.854, -12.261, -7.429], [-0.034, -8.876, -7.427], [-1.927, -5.543, -7.382], [0.0, -2.221, -5.104], [1.923, -12.214, -5.104], [0.0, -8.883, -5.104], [-3.846, -2.221, -5.104], [-1.923, -12.214, -5.104], [-3.846, -8.883, -5.104], [-5.77, -5.552, -5.104], [-1.923, -5.552, -5.104], [-5.77, -1.11, -4.318], [-3.846, -11.104, -4.318], [1.923, -7.773, -4.318], [-1.923, -1.11, -4.318], [0.0, -11.104, -4.318], [-1.923, -7.773, -4.318], [-3.846, -4.442, -4.318], [0.0, -4.442, -4.318], [-5.77, -1.11, -1.963], [-3.846, -11.104, -1.963], [1.923, -7.773, -1.963], [-1.923, -1.11, -1.963], [0.0, -11.104, -1.963], [-1.923, -7.773, -1.963], [-3.846, -4.442, -1.963], [0.0, -4.442, -1.963], [-3.846, 0.0, -1.178], [-1.923, -9.993, -1.178], [-3.846, -6.662, -1.178], [0.0, 0.0, -1.178], [1.923, -9.993, -1.178], [0.0, -6.662, -1.178], [-1.923, -3.331, -1.178], [-5.77, -3.331, -1.178], [-3.846, 0.0, 1.178], [-1.923, -9.993, 1.178], [-3.846, -6.662, 1.178], [0.0, 0.0, 1.178], [1.923, -9.993, 1.178], [0.0, -6.662, 1.178], [-1.923, -3.331, 1.178], [-5.77, -3.331, 1.178], [1.923, -12.214, 1.963], [0.0, -8.883, 1.963], [-1.923, -5.552, 1.963], [-1.923, -12.214, 1.963], [-3.846, -8.883, 1.963], [-5.77, -5.552, 1.963], [0.0, -2.221, 1.963], [-3.846, -2.221, 1.963], [1.923, -12.214, 4.318], [0.0, -8.883, 4.318], [-1.923, -5.552, 4.318], [-1.923, -12.214, 4.318], [-3.846, -8.883, 4.318], [-5.77, -5.552, 4.318], [0.0, -2.221, 4.318], [-3.846, -2.221, 4.318], [-3.846, -11.104, 5.104], [1.923, -7.773, 5.104], [0.0, -4.442, 5.104], [0.0, -11.104, 5.104], [-1.923, -7.773, 5.104], [-3.846, -4.442, 5.104], [-5.77, -1.11, 5.104], [-1.923, -1.11, 5.104], [0.026, -11.121, 7.426], [-5.803, -1.125, 7.434], [-3.875, -11.109, 7.435], [-1.926, -7.733, 7.45], [-3.859, -4.417, 7.479], [-1.912, -1.133, 7.494], [1.943, -7.761, 7.501], [-0.035, -4.455, 7.515], [-1.919, -9.995, 8.028], [-3.882, -0.03, 8.17], [-5.796, -3.322, 8.27], [-3.826, -13.305, 8.271], [1.918, -9.994, 8.289], [0.001, -6.694, 8.316], [-3.826, -6.615, 8.32], [-1.957, -3.343, 8.372], [-1.89, -9.988, 10.308], [-3.963, -0.077, 10.495], [-5.81, -3.317, 10.643], [-3.758, -13.262, 10.649], [1.883, -10.039, 10.675], [0.015, -6.806, 10.707], [-3.709, -6.573, 10.736], [-2.0, -3.313, 10.803], [-3.769, -8.878, 11.142], [1.847, -12.361, 11.177], [-5.778, -5.585, 11.378], [-0.04, -2.148, 11.413], [-1.818, -12.02, 11.454], [-0.104, -9.103, 11.516], [-3.97, -2.17, 11.677], [-1.721, -5.558, 11.691], [-2.88, -8.97, 13.193], [1.282, -13.229, 13.234], [1.044, -4.468, 13.33], [-1.095, -10.498, 13.635], [-1.009, -1.637, 13.722], [-4.973, -6.054, 13.786], [-1.613, -12.843, 14.049], [2.173, -8.413, 14.099], [-1.676, -3.944, 14.101], [-2.785, -6.998, 14.224], [-6.516, -2.473, 14.234], [-4.146, -1.534, 14.283], [1.123, -11.348, 14.291], [-0.463, -5.999, 14.422], [-3.811, -4.003, 14.499], [0.023, -8.431, 14.51], [-3.748, -12.891, 14.508], [-4.253, -10.446, 14.523], [-2.142, -10.443, 15.827], [-2.164, -1.568, 15.842], [1.672, -6.022, 15.88], [-0.414, -12.175, 16.156], [-0.39, -3.288, 16.16], [-4.276, -7.754, 16.2], [-4.924, -1.19, 16.669], [2.743, -10.077, 16.757], [-1.108, -5.63, 16.708], [1.754, -13.051, 16.961], [-2.097, -8.609, 16.965], [-5.942, -4.175, 16.984], [-3.568, -12.146, 16.97], [0.252, -7.695, 16.98], [-3.575, -3.25, 16.952], [-3.214, -5.694, 17.205], [-7.032, -1.251, 17.185], [0.626, -10.131, 17.205], [-1.528, -3.258, 18.382], [-1.531, -12.144, 18.385], [-5.382, -7.694, 18.406], [-3.628, -9.422, 18.76], [0.208, -4.978, 18.772], [-3.641, -0.548, 18.744], [-4.301, -2.881, 19.322], [3.396, -11.765, 19.317], [-0.453, -7.311, 19.333], [-1.479, -1.446, 19.566], [-1.473, -10.326, 19.563], [-5.316, -5.88, 19.586], [-6.808, -0.516, 19.563], [0.891, -9.389, 19.56], [-2.948, -4.945, 19.574], [-2.565, -7.381, 19.833], [-6.419, -2.954, 19.829], [1.271, -11.837, 19.771], [-0.904, -4.938, 21.009], [-4.763, -0.504, 20.974], [-4.735, -9.363, 20.962], [-3.014, -11.107, 21.37], [0.846, -6.661, 21.392], [-3.016, -2.224, 21.382], [-3.656, -4.563, 21.944], [-7.554, -0.133, 21.923], [0.167, -8.991, 21.892], [-0.854, -3.128, 22.204], [-0.852, -12.021, 22.157], [-4.653, -7.575, 22.172], [-6.185, -2.185, 22.181], [1.533, -11.071, 22.088], [-2.303, -6.631, 22.206], [-1.931, -9.085, 22.416], [-5.764, -4.632, 22.418], [-1.967, -0.179, 22.415]]}, "structure_relaxed_in_r2scan": {"lattice_angstrom": [[-7.693, 0.0, 0.0], [3.846, -13.324, 0.0], [2.433, -0.845, 37.3]], "species": ["P", "P", "P", "W", "W", "W", "P", "P", "P", "W", "W", "W", "P", "P", "P", "P", "P", "P", "P", "P", "Si", "Si", "Si", "Si", "Si", "Si", "Si", "Si", "Si", "Si", "Si", "Si", "Si", "Si", "Si", "Si", "Si", "Si", "Si", "Si", "Si", "Si", "Si", "Si", "Si", "Si", "Si", "Si", "Si", "Si", "Si", "Si", "Si", "Si", "Si", "Si", "Si", "Si", "Si", "Si", "Si", "Si", "Si", "Si", "Si", "Si", "Si", "Si", "Si", "Si", "Si", "Si", "Si", "Si", "Si", "Si", "Si", "Si", "Si", "Si", "Si", "Si", "Si", "Si", "Si", "Si", "Si", "Si", "Si", "Si", "Si", "Si", "Si", "Si", "Si", "Si", "Si", "Si", "Si", "Si", "Si", "Si", "Si", "Si", "Si", "Si", "Si", "Si", "Si", "Si", "Si", "Si", "Si", "Si", "Si", "Si", "Si", "Si", "Si", "Si", "Si", "Si", "Si", "Si", "Si", "Si", "Si", "Si", "Si", "Si", "Si", "Si", "Si", "Si", "Si", "Si", "Si", "Si", "Si", "Si", "P", "P", "P", "W", "W", "W", "P", "P", "P", "P", "P", "W", "P", "W", "P", "P", "P", "W", "P", "P", "P", "W", "W", "W", "P", "P", "P", "P", "P", "P", "W", "W", "W", "P", "P", "P", "P", "P", "P", "W", "W", "W", "P", "P", "P", "P", "P", "P", "W", "W", "W", "P", "P", "P", "P", "P", "P", "W", "W", "W", "P", "P", "P", "P", "P", "P", "W", "W", "W", "P", "P", "P"], "cartesian_positions_angstrom": [[1.183, -10.217, -13.67], [-6.549, -1.372, -13.629], [-2.604, -5.822, -13.631], [-0.901, -7.566, -13.391], [2.872, -11.961, -13.35], [-4.788, -3.074, -13.267], [-1.672, -9.9, -12.949], [-1.522, -0.972, -12.712], [-5.326, -5.422, -12.73], [-0.296, -3.052, -12.647], [-3.967, -7.504, -12.574], [-0.264, -11.87, -12.634], [-2.551, -3.874, -12.562], [-2.624, -12.825, -12.471], [1.368, -8.441, -12.372], [0.232, -5.502, -12.344], [-3.664, -1.092, -12.262], [-3.704, -9.988, -12.196], [1.729, -11.888, -11.11], [-1.887, -7.816, -11.09], [-6.104, -2.794, -10.933], [1.074, -9.82, -10.527], [-1.297, -10.002, -10.528], [-6.418, -0.518, -10.44], [-0.231, -13.232, -10.421], [-2.256, -4.411, -10.368], [-3.678, -6.39, -10.412], [-0.586, -6.076, -10.351], [-5.801, -3.326, -8.522], [-7.55, -0.04, -8.368], [1.884, -9.902, -8.281], [-1.986, -3.342, -8.276], [-1.911, -10.074, -8.238], [0.01, -6.628, -8.154], [-3.722, 0.002, -8.134], [-3.843, -6.679, -8.122], [2.056, -12.17, -7.528], [0.011, -2.251, -7.53], [-3.912, -2.252, -7.501], [-3.84, -8.919, -7.483], [-5.759, -5.476, -7.479], [-1.853, -12.264, -7.416], [-0.031, -8.881, -7.43], [-1.926, -5.526, -7.392], [0.0, -2.221, -5.104], [1.923, -12.214, -5.104], [0.0, -8.883, -5.104], [-3.846, -2.221, -5.104], [-1.923, -12.214, -5.104], [-3.846, -8.883, -5.104], [-5.77, -5.552, -5.104], [-1.923, -5.552, -5.104], [-5.77, -1.11, -4.318], [-3.846, -11.104, -4.318], [1.923, -7.773, -4.318], [-1.923, -1.11, -4.318], [0.0, -11.104, -4.318], [-1.923, -7.773, -4.318], [-3.846, -4.442, -4.318], [0.0, -4.442, -4.318], [-5.77, -1.11, -1.963], [-3.846, -11.104, -1.963], [1.923, -7.773, -1.963], [-1.923, -1.11, -1.963], [0.0, -11.104, -1.963], [-1.923, -7.773, -1.963], [-3.846, -4.442, -1.963], [0.0, -4.442, -1.963], [-3.846, 0.0, -1.178], [-1.923, -9.993, -1.178], [-3.846, -6.662, -1.178], [0.0, 0.0, -1.178], [1.923, -9.993, -1.178], [0.0, -6.662, -1.178], [-1.923, -3.331, -1.178], [-5.77, -3.331, -1.178], [-3.846, 0.0, 1.178], [-1.923, -9.993, 1.178], [-3.846, -6.662, 1.178], [0.0, 0.0, 1.178], [1.923, -9.993, 1.178], [0.0, -6.662, 1.178], [-1.923, -3.331, 1.178], [-5.77, -3.331, 1.178], [1.923, -12.214, 1.963], [0.0, -8.883, 1.963], [-1.923, -5.552, 1.963], [-1.923, -12.214, 1.963], [-3.846, -8.883, 1.963], [-5.77, -5.552, 1.963], [0.0, -2.221, 1.963], [-3.846, -2.221, 1.963], [1.923, -12.214, 4.318], [0.0, -8.883, 4.318], [-1.923, -5.552, 4.318], [-1.923, -12.214, 4.318], [-3.846, -8.883, 4.318], [-5.77, -5.552, 4.318], [0.0, -2.221, 4.318], [-3.846, -2.221, 4.318], [-3.846, -11.104, 5.104], [1.923, -7.773, 5.104], [0.0, -4.442, 5.104], [0.0, -11.104, 5.104], [-1.923, -7.773, 5.104], [-3.846, -4.442, 5.104], [-5.77, -1.11, 5.104], [-1.923, -1.11, 5.104], [0.018, -11.12, 7.431], [-5.808, -1.127, 7.435], [-3.892, -11.123, 7.432], [-1.936, -7.734, 7.441], [-3.878, -4.416, 7.476], [-1.92, -1.128, 7.502], [1.941, -7.77, 7.501], [-0.041, -4.459, 7.514], [-1.942, -9.995, 8.007], [-3.893, -0.027, 8.189], [-5.812, -3.319, 8.278], [-3.827, -13.312, 8.285], [1.915, -10.001, 8.297], [-0.003, -6.705, 8.297], [-3.835, -6.608, 8.315], [-1.972, -3.347, 8.351], [-1.918, -9.994, 10.278], [-4.004, -0.082, 10.516], [-5.847, -3.321, 10.654], [-3.755, -13.262, 10.673], [1.849, -10.053, 10.692], [-0.006, -6.851, 10.674], [-3.722, -6.568, 10.738], [-2.044, -3.351, 10.765], [-3.794, -8.881, 11.132], [1.832, -12.378, 11.176], [-5.829, -5.605, 11.347], [-0.096, -2.177, 11.41], [-1.836, -11.994, 11.467], [-0.145, -9.107, 11.504], [-3.989, -2.184, 11.674], [-1.707, -5.582, 11.672], [-2.852, -8.911, 13.182], [1.272, -13.174, 13.267], [1.129, -4.416, 13.374], [-1.105, -10.444, 13.674], [-1.006, -1.568, 13.704], [-4.954, -6.025, 13.756], [-1.584, -12.81, 14.046], [2.172, -8.378, 14.093], [-1.655, -3.892, 14.084], [-2.752, -6.942, 14.249], [-6.487, -2.387, 14.201], [-4.11, -1.497, 14.294], [1.146, -11.277, 14.275], [-0.427, -5.942, 14.403], [-3.79, -3.987, 14.478], [0.035, -8.397, 14.513], [-3.72, -12.854, 14.511], [-4.203, -10.389, 14.492], [-2.125, -10.419, 15.832], [-2.134, -1.556, 15.849], [1.682, -5.992, 15.846], [-0.403, -12.164, 16.173], [-0.383, -3.269, 16.144], [-4.272, -7.749, 16.201], [-4.892, -1.172, 16.687], [2.763, -10.075, 16.752], [-1.081, -5.614, 16.689], [1.783, -13.031, 16.954], [-2.075, -8.591, 16.974], [-5.914, -4.157, 16.972], [-3.55, -12.133, 16.979], [0.275, -7.679, 16.999], [-3.549, -3.242, 16.95], [-3.183, -5.697, 17.201], [-7.002, -1.246, 17.185], [0.652, -10.122, 17.203], [-1.499, -3.256, 18.379], [-1.512, -12.143, 18.386], [-5.36, -7.692, 18.4], [-3.614, -9.423, 18.767], [0.233, -4.976, 18.773], [-3.615, -0.54, 18.76], [-4.263, -2.875, 19.325], [3.427, -11.764, 19.335], [-0.428, -7.308, 19.342], [-1.435, -1.45, 19.559], [-1.436, -10.33, 19.558], [-5.272, -5.88, 19.57], [-6.774, -0.518, 19.57], [0.914, -9.384, 19.57], [-2.912, -4.952, 19.568], [-2.541, -7.399, 19.823], [-6.375, -2.969, 19.822], [1.305, -11.842, 19.786], [-0.872, -4.938, 21.002], [-4.732, -0.508, 20.982], [-4.721, -9.381, 20.97], [-2.985, -11.115, 21.361], [0.875, -6.671, 21.38], [-2.988, -2.231, 21.378], [-3.612, -4.559, 21.942], [-7.509, -0.128, 21.928], [0.198, -9.0, 21.914], [-0.81, -3.131, 22.195], [-0.8, -12.032, 22.16], [-4.604, -7.595, 22.162], [-6.16, -2.187, 22.181], [1.553, -11.073, 22.12], [-2.275, -6.634, 22.208], [-1.907, -9.101, 22.391], [-5.715, -4.656, 22.391], [-1.918, -0.209, 22.394]]}}, {"contact_face": "(110)", "contact_strains_percent": [0.1, -0.7], "area_angstrom2": 115.3, "formula": "P76Si144W32", "electron_barrier_eV": 0.6, "hole_barrier_eV": 0.52, "interface_energy_J_per_m2": 1.4, "k_mesh": [4, 4, 1], "largest_force_eV_per_angstrom": 0.03, "relaxation_settled": true, "thickest_mixed_layer_angstrom": 0.0, "contact_atoms": 108, "contact_atoms_over_3.6_angstrom_from_the_semiconductors": 82, "structure_from_the_learned_potential": {"lattice_angstrom": [[11.539, 0.0, 0.0], [-5.77, 9.993, 0.0], [6.061, -3.383, 39.538]], "species": ["P", "P", "P", "P", "P", "P", "P", "P", "W", "W", "W", "W", "W", "W", "W", "W", "P", "P", "P", "P", "P", "P", "P", "P", "P", "P", "P", "P", "P", "Si", "Si", "Si", "Si", "Si", "Si", "Si", "Si", "Si", "Si", "Si", "Si", "Si", "Si", "Si", "Si", "Si", "Si", "Si", "Si", "Si", "Si", "Si", "Si", "Si", "Si", "Si", "Si", "Si", "Si", "Si", "Si", "Si", "Si", "Si", "Si", "Si", "Si", "Si", "Si", "Si", "Si", "Si", "Si", "Si", "Si", "Si", "Si", "Si", "Si", "Si", "Si", "Si", "Si", "Si", "Si", "Si", "Si", "Si", "Si", "Si", "Si", "Si", "Si", "Si", "Si", "Si", "Si", "Si", "Si", "Si", "Si", "Si", "Si", "Si", "Si", "Si", "Si", "Si", "Si", "Si", "Si", "Si", "Si", "Si", "Si", "Si", "Si", "Si", "Si", "Si", "Si", "Si", "Si", "Si", "Si", "Si", "Si", "Si", "Si", "Si", "Si", "Si", "Si", "Si", "Si", "Si", "Si", "Si", "Si", "Si", "Si", "Si", "Si", "Si", "Si", "Si", "Si", "Si", "Si", "Si", "Si", "Si", "Si", "Si", "Si", "Si", "Si", "Si", "Si", "Si", "Si", "Si", "Si", "Si", "Si", "Si", "Si", "Si", "Si", "Si", "Si", "Si", "Si", "P", "P", "P", "P", "P", "P", "P", "P", "P", "P", "P", "P", "P", "P", "P", "W", "W", "W", "W", "W", "W", "W", "W", "P", "P", "P", "P", "P", "P", "P", "P", "P", "P", "P", "P", "P", "P", "P", "P", "W", "W", "W", "W", "W", "W", "W", "W", "P", "P", "P", "P", "P", "P", "P", "P", "P", "P", "P", "P", "P", "P", "P", "P", "W", "W", "W", "W", "W", "W", "W", "W", "P", "P", "P", "P", "P", "P", "P", "P"], "cartesian_positions_angstrom": [[-1.674, 6.164, -16.521], [4.102, 6.191, -16.483], [4.185, 1.221, -16.438], [9.91, 1.174, -16.363], [8.482, 4.564, -16.079], [2.682, 4.643, -16.055], [2.736, 9.545, -15.929], [-2.945, 9.595, -15.952], [6.324, 5.581, -15.521], [0.488, 5.593, -15.463], [0.624, 0.608, -15.363], [6.251, 0.593, -15.243], [-1.484, 7.908, -14.936], [4.341, 3.288, -14.978], [-1.424, 3.184, -14.873], [4.333, 7.992, -14.752], [-3.646, 7.086, -14.319], [2.314, 2.07, -14.213], [7.91, 2.123, -13.86], [1.965, 6.979, -13.858], [6.446, 3.771, -13.896], [-4.99, 8.682, -13.74], [4.741, 5.688, -13.662], [-1.302, 5.377, -13.629], [0.519, 4.021, -13.616], [0.435, 8.664, -13.584], [4.243, 1.364, -13.476], [-0.631, 1.396, -13.386], [3.718, 9.705, -13.121], [1.988, 5.794, -11.637], [5.658, 5.531, -11.532], [-4.084, 8.866, -11.508], [7.772, 2.194, -11.493], [-1.798, 5.562, -11.399], [3.957, 2.13, -11.367], [0.032, 8.892, -11.349], [0.062, 2.149, -11.328], [3.844, 9.012, -11.024], [2.019, 3.431, -10.85], [7.664, 6.619, -10.832], [5.845, 3.33, -10.685], [-2.026, 9.896, -10.681], [-1.866, 3.323, -10.646], [0.078, 6.688, -10.578], [3.866, 6.714, -10.562], [7.634, 0.079, -10.451], [0.039, 0.036, -10.339], [1.961, 3.357, -8.39], [7.686, 6.632, -8.379], [5.791, 3.333, -8.296], [-1.958, 9.934, -8.288], [-1.907, 3.336, -8.275], [0.022, 6.656, -8.228], [3.842, 6.669, -8.218], [7.65, 0.043, -8.139], [-5.736, 9.998, -8.057], [0.036, 4.424, -7.486], [7.705, 4.441, -7.482], [3.86, 4.436, -7.482], [-1.945, 7.73, -7.482], [1.966, 1.156, -7.459], [5.706, 1.124, -7.457], [5.799, 7.738, -7.453], [1.923, 7.789, -7.441], [9.61, 1.133, -7.432], [7.693, 4.442, -5.104], [5.77, 7.773, -5.104], [9.616, 1.11, -5.104], [0.0, 4.442, -5.104], [-1.923, 7.773, -5.104], [1.923, 1.11, -5.104], [3.846, 4.442, -5.104], [1.923, 7.773, -5.104], [5.77, 1.11, -5.104], [-1.923, 5.552, -4.318], [-3.846, 8.883, -4.318], [0.0, 2.221, -4.318], [1.923, 5.552, -4.318], [0.0, 8.883, -4.318], [3.846, 2.221, -4.318], [5.77, 5.552, -4.318], [3.846, 8.883, -4.318], [7.693, 2.221, -4.318], [-1.923, 5.552, -1.963], [-3.846, 8.883, -1.963], [0.0, 2.221, -1.963], [1.923, 5.552, -1.963], [0.0, 8.883, -1.963], [3.846, 2.221, -1.963], [5.77, 5.552, -1.963], [3.846, 8.883, -1.963], [7.693, 2.221, -1.963], [0.0, 6.662, -1.178], [-1.923, 9.993, -1.178], [1.923, 3.331, -1.178], [3.846, 6.662, -1.178], [1.923, 9.993, -1.178], [5.77, 3.331, -1.178], [-3.846, 6.662, -1.178], [0.0, 0.0, -1.178], [-1.923, 3.331, -1.178], [0.0, 6.662, 1.178], [-1.923, 9.993, 1.178], [1.923, 3.331, 1.178], [3.846, 6.662, 1.178], [1.923, 9.993, 1.178], [5.77, 3.331, 1.178], [-3.846, 6.662, 1.178], [5.77, 9.993, 1.178], [-1.923, 3.331, 1.178], [1.923, 7.773, 1.963], [5.77, 1.11, 1.963], [3.846, 4.442, 1.963], [5.77, 7.773, 1.963], [9.616, 1.11, 1.963], [7.693, 4.442, 1.963], [-1.923, 7.773, 1.963], [1.923, 1.11, 1.963], [0.0, 4.442, 1.963], [1.923, 7.773, 4.318], [5.77, 1.11, 4.318], [3.846, 4.442, 4.318], [5.77, 7.773, 4.318], [9.616, 1.11, 4.318], [7.693, 4.442, 4.318], [-1.923, 7.773, 4.318], [1.923, 1.11, 4.318], [0.0, 4.442, 4.318], [3.846, 8.883, 5.104], [7.693, 2.221, 5.104], [5.77, 5.552, 5.104], [-3.846, 8.883, 5.104], [0.0, 2.221, 5.104], [-1.923, 5.552, 5.104], [0.0, 8.883, 5.104], [3.846, 2.221, 5.104], [1.923, 5.552, 5.104], [0.003, 8.844, 7.429], [-0.001, 2.247, 7.462], [3.863, 2.274, 7.455], [1.905, 5.506, 7.459], [3.855, 8.884, 7.466], [7.642, 2.212, 7.464], [-3.824, 8.878, 7.466], [-1.965, 5.552, 7.483], [5.77, 5.557, 7.483], [3.893, 0.046, 8.13], [0.033, 0.029, 8.206], [3.811, 6.642, 8.208], [9.566, 3.309, 8.219], [1.897, 9.968, 8.211], [-0.006, 6.627, 8.243], [1.933, 3.301, 8.336], [7.666, 6.672, 8.352], [5.768, 3.359, 8.359], [4.011, 0.074, 10.433], [0.084, 0.046, 10.547], [3.759, 6.648, 10.549], [9.499, 3.267, 10.565], [1.876, 9.927, 10.554], [-0.026, 6.601, 10.602], [1.972, 3.235, 10.763], [7.626, 6.682, 10.771], [5.787, 3.386, 10.784], [-1.908, 7.878, 11.214], [-0.075, 4.309, 11.237], [5.609, 7.86, 11.273], [9.58, 1.002, 11.245], [1.879, 7.735, 11.427], [2.114, 0.963, 11.451], [3.806, 4.511, 11.528], [5.888, 1.142, 11.553], [7.773, 4.423, 11.697], [-1.193, 8.713, 13.151], [5.0, 8.562, 13.325], [-0.63, 4.236, 13.415], [9.448, 0.38, 13.437], [3.204, 0.442, 13.514], [-2.457, 5.431, 13.549], [2.026, 7.648, 13.736], [7.804, 3.012, 13.783], [3.874, 4.696, 13.832], [1.923, 2.966, 13.931], [6.254, 1.372, 13.909], [-3.923, 7.886, 14.036], [0.45, 6.041, 14.417], [6.332, 6.217, 14.483], [0.591, 1.356, 14.522], [4.05, 2.314, 14.964], [4.093, 7.045, 14.992], [9.945, 2.279, 14.969], [-1.732, 7.224, 15.062], [2.093, 9.69, 15.283], [-3.698, 9.753, 15.605], [7.902, 4.697, 15.603], [2.152, 4.705, 15.656], [-0.1, 8.718, 16.086], [5.715, 3.681, 16.174], [5.62, 8.689, 16.169], [-0.059, 3.731, 16.268], [9.974, 0.316, 16.484], [4.299, 0.336, 16.52], [-1.476, 5.314, 16.635], [4.332, 5.263, 16.678], [8.53, 2.789, 16.972], [2.766, 2.79, 17.02], [-3.033, 7.817, 17.035], [2.748, 7.844, 16.923], [7.129, 1.166, 17.253], [1.34, 1.218, 17.44], [7.121, 6.221, 17.427], [1.373, 6.262, 17.412], [4.945, 2.203, 18.008], [-0.858, 2.211, 18.032], [4.918, 7.224, 18.043], [-0.833, 7.248, 18.03], [2.927, 4.728, 18.611], [8.694, 4.72, 18.605], [2.931, 9.715, 18.557], [-2.825, 9.721, 18.578], [0.713, 3.724, 19.23], [6.505, 3.704, 19.222], [0.739, 8.709, 19.242], [-5.03, 8.706, 19.246], [10.865, 0.305, 19.604], [5.109, 0.311, 19.625], [-0.672, 5.334, 19.649], [5.11, 5.309, 19.646], [9.37, 2.829, 20.053], [3.62, 2.815, 20.041], [-2.157, 7.807, 20.062], [3.594, 7.812, 20.047], [7.981, 1.215, 20.421], [2.227, 1.204, 20.445], [-3.562, 6.215, 20.465], [2.198, 6.218, 20.476], [5.792, 2.222, 21.077], [0.012, 2.229, 21.065], [5.781, 7.214, 21.097], [0.001, 7.214, 21.142], [3.786, 4.738, 21.641], [-1.99, 4.745, 21.686], [3.78, 9.721, 21.626], [-1.98, 9.682, 21.662], [1.576, 3.749, 22.239], [7.354, 3.746, 22.326], [1.603, 8.697, 22.306], [-4.173, 8.654, 22.379], [0.215, 0.304, 22.594], [5.964, 0.294, 22.67], [0.178, 5.301, 22.771], [5.962, 5.337, 22.727]]}, "structure_relaxed_in_r2scan": {"lattice_angstrom": [[11.539, 0.0, 0.0], [-5.77, 9.993, 0.0], [6.117, -3.491, 39.61]], "species": ["P", "P", "P", "P", "P", "P", "P", "P", "W", "W", "W", "W", "W", "W", "W", "W", "P", "P", "P", "P", "P", "P", "P", "P", "P", "P", "P", "P", "P", "Si", "Si", "Si", "Si", "Si", "Si", "Si", "Si", "Si", "Si", "Si", "Si", "Si", "Si", "Si", "Si", "Si", "Si", "Si", "Si", "Si", "Si", "Si", "Si", "Si", "Si", "Si", "Si", "Si", "Si", "Si", "Si", "Si", "Si", "Si", "Si", "Si", "Si", "Si", "Si", "Si", "Si", "Si", "Si", "Si", "Si", "Si", "Si", "Si", "Si", "Si", "Si", "Si", "Si", "Si", "Si", "Si", "Si", "Si", "Si", "Si", "Si", "Si", "Si", "Si", "Si", "Si", "Si", "Si", "Si", "Si", "Si", "Si", "Si", "Si", "Si", "Si", "Si", "Si", "Si", "Si", "Si", "Si", "Si", "Si", "Si", "Si", "Si", "Si", "Si", "Si", "Si", "Si", "Si", "Si", "Si", "Si", "Si", "Si", "Si", "Si", "Si", "Si", "Si", "Si", "Si", "Si", "Si", "Si", "Si", "Si", "Si", "Si", "Si", "Si", "Si", "Si", "Si", "Si", "Si", "Si", "Si", "Si", "Si", "Si", "Si", "Si", "Si", "Si", "Si", "Si", "Si", "Si", "Si", "Si", "Si", "Si", "Si", "Si", "Si", "Si", "Si", "Si", "Si", "P", "P", "P", "P", "P", "P", "P", "P", "P", "P", "P", "P", "P", "P", "P", "W", "W", "W", "W", "W", "W", "W", "W", "P", "P", "P", "P", "P", "P", "P", "P", "P", "P", "P", "P", "P", "P", "P", "P", "W", "W", "W", "W", "W", "W", "W", "W", "P", "P", "P", "P", "P", "P", "P", "P", "P", "P", "P", "P", "P", "P", "P", "P", "W", "W", "W", "W", "W", "W", "W", "W", "P", "P", "P", "P", "P", "P", "P", "P"], "cartesian_positions_angstrom": [[-1.667, 6.215, -16.519], [4.129, 6.253, -16.463], [4.153, 1.306, -16.448], [9.913, 1.218, -16.369], [8.485, 4.614, -16.073], [2.706, 4.69, -16.066], [2.716, 9.61, -15.964], [-2.951, 9.654, -15.978], [6.327, 5.642, -15.514], [0.473, 5.63, -15.451], [0.606, 0.65, -15.383], [6.218, 0.619, -15.288], [-1.454, 7.967, -14.942], [4.39, 3.338, -14.96], [-1.4, 3.209, -14.88], [4.346, 8.068, -14.782], [-3.608, 7.18, -14.341], [2.304, 2.18, -14.185], [7.86, 2.196, -13.865], [1.989, 7.033, -13.862], [6.465, 3.919, -13.79], [-4.966, 8.76, -13.721], [4.705, 5.729, -13.658], [-1.329, 5.401, -13.651], [0.568, 4.1, -13.6], [0.458, 8.716, -13.56], [4.244, 1.442, -13.468], [-0.65, 1.404, -13.38], [3.68, 9.741, -13.112], [1.957, 5.714, -11.645], [5.654, 5.511, -11.551], [-4.08, 8.877, -11.497], [7.755, 2.19, -11.51], [-1.808, 5.571, -11.415], [3.946, 2.112, -11.318], [0.035, 8.888, -11.327], [0.054, 2.158, -11.324], [3.838, 8.981, -11.036], [2.02, 3.404, -10.787], [7.648, 6.614, -10.836], [5.835, 3.326, -10.664], [-2.021, 9.882, -10.662], [-1.886, 3.328, -10.655], [0.081, 6.669, -10.579], [3.846, 6.684, -10.577], [7.644, 0.073, -10.454], [0.017, 0.033, -10.342], [1.972, 3.343, -8.358], [7.679, 6.63, -8.381], [5.78, 3.322, -8.278], [-1.961, 9.922, -8.278], [-1.914, 3.34, -8.279], [0.024, 6.651, -8.228], [3.829, 6.67, -8.232], [7.646, 0.046, -8.14], [-5.746, 9.993, -8.061], [0.038, 4.418, -7.487], [7.695, 4.439, -7.484], [3.86, 4.445, -7.474], [-1.946, 7.72, -7.481], [1.96, 1.139, -7.453], [5.701, 1.114, -7.451], [5.785, 7.732, -7.458], [1.92, 7.79, -7.441], [9.606, 1.135, -7.435], [7.693, 4.442, -5.104], [5.77, 7.773, -5.104], [9.616, 1.11, -5.104], [0.0, 4.442, -5.104], [-1.923, 7.773, -5.104], [1.923, 1.11, -5.104], [3.846, 4.442, -5.104], [1.923, 7.773, -5.104], [5.77, 1.11, -5.104], [-1.923, 5.552, -4.318], [-3.846, 8.883, -4.318], [0.0, 2.221, -4.318], [1.923, 5.552, -4.318], [0.0, 8.883, -4.318], [3.846, 2.221, -4.318], [5.77, 5.552, -4.318], [3.846, 8.883, -4.318], [7.693, 2.221, -4.318], [-1.923, 5.552, -1.963], [-3.846, 8.883, -1.963], [0.0, 2.221, -1.963], [1.923, 5.552, -1.963], [0.0, 8.883, -1.963], [3.846, 2.221, -1.963], [5.77, 5.552, -1.963], [3.846, 8.883, -1.963], [7.693, 2.221, -1.963], [0.0, 6.662, -1.178], [-1.923, 9.993, -1.178], [1.923, 3.331, -1.178], [3.846, 6.662, -1.178], [1.923, 9.993, -1.178], [5.77, 3.331, -1.178], [-3.846, 6.662, -1.178], [0.0, 0.0, -1.178], [-1.923, 3.331, -1.178], [0.0, 6.662, 1.178], [-1.923, 9.993, 1.178], [1.923, 3.331, 1.178], [3.846, 6.662, 1.178], [1.923, 9.993, 1.178], [5.77, 3.331, 1.178], [-3.846, 6.662, 1.178], [5.77, 9.993, 1.178], [-1.923, 3.331, 1.178], [1.923, 7.773, 1.963], [5.77, 1.11, 1.963], [3.846, 4.442, 1.963], [5.77, 7.773, 1.963], [9.616, 1.11, 1.963], [7.693, 4.442, 1.963], [-1.923, 7.773, 1.963], [1.923, 1.11, 1.963], [0.0, 4.442, 1.963], [1.923, 7.773, 4.318], [5.77, 1.11, 4.318], [3.846, 4.442, 4.318], [5.77, 7.773, 4.318], [9.616, 1.11, 4.318], [7.693, 4.442, 4.318], [-1.923, 7.773, 4.318], [1.923, 1.11, 4.318], [0.0, 4.442, 4.318], [3.846, 8.883, 5.104], [7.693, 2.221, 5.104], [5.77, 5.552, 5.104], [-3.846, 8.883, 5.104], [0.0, 2.221, 5.104], [-1.923, 5.552, 5.104], [0.0, 8.883, 5.104], [3.846, 2.221, 5.104], [1.923, 5.552, 5.104], [0.003, 8.864, 7.428], [-0.001, 2.25, 7.456], [3.874, 2.287, 7.455], [1.913, 5.514, 7.458], [3.845, 8.888, 7.469], [7.648, 2.219, 7.467], [-3.824, 8.902, 7.462], [-1.96, 5.565, 7.48], [5.78, 5.559, 7.487], [3.892, 0.065, 8.142], [0.019, 0.035, 8.203], [3.82, 6.648, 8.215], [9.572, 3.319, 8.215], [1.895, 9.98, 8.23], [0.002, 6.647, 8.222], [1.933, 3.303, 8.322], [7.67, 6.702, 8.325], [5.781, 3.363, 8.377], [3.971, 0.095, 10.451], [0.06, 0.046, 10.544], [3.764, 6.634, 10.557], [9.513, 3.293, 10.561], [1.881, 9.951, 10.584], [-0.025, 6.631, 10.569], [1.961, 3.235, 10.739], [7.637, 6.694, 10.727], [5.826, 3.374, 10.818], [-1.902, 7.891, 11.218], [-0.057, 4.354, 11.204], [5.621, 7.847, 11.255], [9.587, 1.034, 11.288], [1.886, 7.744, 11.419], [2.058, 0.967, 11.485], [3.815, 4.475, 11.505], [5.864, 1.117, 11.595], [7.801, 4.482, 11.679], [-1.162, 8.676, 13.162], [5.12, 8.57, 13.357], [-0.534, 4.263, 13.391], [9.471, 0.325, 13.474], [3.179, 0.363, 13.52], [-2.443, 5.362, 13.553], [2.016, 7.62, 13.732], [7.776, 2.954, 13.812], [3.832, 4.555, 13.818], [1.868, 2.965, 13.947], [6.23, 1.33, 13.946], [-4.022, 7.859, 14.142], [0.482, 6.037, 14.427], [6.3, 6.158, 14.523], [0.546, 1.218, 14.357], [4.003, 2.241, 15.004], [4.095, 7.025, 15.024], [9.89, 2.191, 15.028], [-1.764, 7.172, 15.066], [2.099, 9.606, 15.388], [-3.692, 9.708, 15.652], [7.906, 4.638, 15.62], [2.147, 4.646, 15.697], [-0.107, 8.665, 16.144], [5.69, 3.641, 16.187], [5.625, 8.682, 16.231], [-0.07, 3.682, 16.274], [9.985, 0.29, 16.531], [4.292, 0.283, 16.566], [-1.484, 5.269, 16.637], [4.304, 5.229, 16.671], [8.535, 2.754, 17.022], [2.772, 2.734, 17.058], [-3.016, 7.764, 17.058], [2.748, 7.772, 16.95], [7.139, 1.14, 17.314], [1.348, 1.174, 17.483], [7.132, 6.179, 17.468], [1.376, 6.193, 17.476], [4.954, 2.152, 18.06], [-0.848, 2.17, 18.077], [4.928, 7.173, 18.067], [-0.828, 7.18, 18.089], [2.963, 4.673, 18.667], [8.727, 4.672, 18.648], [2.945, 9.662, 18.587], [-2.797, 9.664, 18.639], [0.746, 3.687, 19.276], [6.525, 3.674, 19.266], [0.759, 8.672, 19.281], [-5.014, 8.671, 19.295], [10.886, 0.274, 19.652], [5.133, 0.267, 19.675], [-0.64, 5.286, 19.703], [5.132, 5.273, 19.686], [9.403, 2.784, 20.104], [3.644, 2.772, 20.089], [-2.132, 7.765, 20.11], [3.634, 7.775, 20.09], [8.008, 1.177, 20.461], [2.254, 1.171, 20.498], [-3.528, 6.178, 20.52], [2.242, 6.188, 20.519], [5.808, 2.169, 21.118], [0.036, 2.181, 21.11], [5.81, 7.165, 21.167], [0.03, 7.166, 21.186], [3.829, 4.68, 21.695], [-1.955, 4.682, 21.724], [3.818, 9.674, 21.671], [-1.945, 9.63, 21.708], [1.624, 3.699, 22.289], [7.399, 3.676, 22.35], [1.645, 8.657, 22.355], [-4.139, 8.624, 22.428], [0.26, 0.271, 22.674], [6.007, 0.242, 22.741], [0.22, 5.251, 22.83], [6.005, 5.27, 22.773]]}}, {"contact_face": "(111)", "contact_strains_percent": [1.2, -0.7], "area_angstrom2": 102.5, "formula": "P60Si120W30", "electron_barrier_eV": 0.6, "hole_barrier_eV": 0.52, "interface_energy_J_per_m2": 1.46, "rough_electron_barriers_at_the_semiconductors_upper_and_lower_faces_from_the_field_in_its_middle_eV": [0.72, 0.48], "k_mesh": [4, 2, 1], "largest_force_eV_per_angstrom": 0.101, "relaxation_settled": true, "thickest_mixed_layer_angstrom": 0.0, "contact_atoms": 90, "contact_atoms_over_3.6_angstrom_from_the_semiconductors": 55, "structure_from_the_learned_potential": {"lattice_angstrom": [[-7.693, 0.0, 0.0], [3.846, -13.324, 0.0], [5.142, -5.238, 36.877]], "species": ["P", "P", "P", "W", "P", "W", "P", "W", "P", "P", "P", "P", "P", "P", "P", "W", "W", "W", "P", "P", "W", "P", "W", "P", "W", "P", "P", "P", "P", "P", "Si", "Si", "Si", "Si", "Si", "Si", "Si", "Si", "Si", "Si", "Si", "Si", "Si", "Si", "Si", "Si", "Si", "Si", "Si", "Si", "Si", "Si", "Si", "Si", "Si", "Si", "Si", "Si", "Si", "Si", "Si", "Si", "Si", "Si", "Si", "Si", "Si", "Si", "Si", "Si", "Si", "Si", "Si", "Si", "Si", "Si", "Si", "Si", "Si", "Si", "Si", "Si", "Si", "Si", "Si", "Si", "Si", "Si", "Si", "Si", "Si", "Si", "Si", "Si", "Si", "Si", "Si", "Si", "Si", "Si", "Si", "Si", "Si", "Si", "Si", "Si", "Si", "Si", "Si", "Si", "Si", "Si", "Si", "Si", "Si", "Si", "Si", "Si", "Si", "Si", "Si", "Si", "Si", "Si", "Si", "Si", "Si", "Si", "Si", "Si", "Si", "Si", "Si", "Si", "Si", "Si", "Si", "Si", "Si", "Si", "Si", "Si", "Si", "Si", "Si", "Si", "Si", "Si", "Si", "Si", "P", "P", "P", "W", "W", "W", "P", "P", "P", "P", "P", "P", "W", "W", "P", "P", "W", "P", "P", "P", "P", "W", "W", "W", "P", "P", "P", "P", "P", "P", "W", "W", "W", "P", "P", "P", "P", "P", "P", "W", "W", "W", "P", "P", "P", "P", "P", "P", "W", "W", "W", "P", "P", "P", "P", "P", "P", "W", "W", "W"], "cartesian_positions_angstrom": [[0.507, -9.226, -15.022], [-7.175, -0.328, -14.998], [-3.334, -4.782, -14.964], [-4.7, -2.712, -14.764], [-2.331, -1.774, -14.766], [-0.834, -7.152, -14.747], [-2.318, -10.666, -14.751], [3.022, -11.595, -14.746], [1.522, -6.209, -14.7], [-5.072, -0.272, -14.538], [-1.216, -4.712, -14.516], [2.607, -9.142, -14.529], [-6.759, -2.721, -13.324], [0.965, -11.606, -13.319], [-2.858, -7.156, -13.202], [-0.796, -9.912, -12.972], [-0.777, -0.957, -12.95], [-4.625, -5.451, -12.903], [-0.023, -7.6, -12.473], [-4.029, -3.122, -12.405], [2.405, -9.91, -12.286], [-4.077, -11.977, -12.243], [-5.295, -1.017, -12.231], [-2.992, -0.17, -12.205], [-1.432, -5.44, -12.151], [-2.983, -9.076, -12.101], [0.887, -4.502, -12.016], [-1.899, -2.966, -12.034], [-1.881, -11.927, -12.0], [2.006, -7.492, -11.781], [0.309, -0.965, -10.666], [0.6, -10.477, -10.624], [-3.531, -5.659, -10.616], [-6.111, -2.886, -10.543], [-1.458, -9.136, -10.4], [-0.248, -12.76, -10.403], [-0.802, -6.89, -10.302], [-2.124, -3.929, -10.129], [1.796, -10.03, -8.438], [-3.801, -6.608, -8.412], [-7.644, -0.063, -8.419], [-5.694, -3.342, -8.281], [-1.977, -9.958, -8.25], [0.028, -13.328, -8.172], [0.043, -6.699, -8.144], [-1.784, -3.349, -7.988], [-3.948, -8.862, -7.59], [1.987, -12.212, -7.526], [-1.94, -12.216, -7.502], [-5.706, -5.552, -7.499], [-3.795, -2.238, -7.453], [-0.017, -8.928, -7.412], [0.138, -2.186, -7.415], [-1.901, -5.611, -7.396], [0.0, -2.221, -5.104], [1.923, -12.214, -5.104], [0.0, -8.883, -5.104], [-3.846, -2.221, -5.104], [-1.923, -12.214, -5.104], [-3.846, -8.883, -5.104], [-5.77, -5.552, -5.104], [-1.923, -5.552, -5.104], [-5.77, -1.11, -4.318], [-3.846, -11.104, -4.318], [1.923, -7.773, -4.318], [-1.923, -1.11, -4.318], [0.0, -11.104, -4.318], [-1.923, -7.773, -4.318], [-3.846, -4.442, -4.318], [0.0, -4.442, -4.318], [-5.77, -1.11, -1.963], [-3.846, -11.104, -1.963], [1.923, -7.773, -1.963], [-1.923, -1.11, -1.963], [0.0, -11.104, -1.963], [-1.923, -7.773, -1.963], [-3.846, -4.442, -1.963], [0.0, -4.442, -1.963], [-3.846, 0.0, -1.178], [-1.923, -9.993, -1.178], [-3.846, -6.662, -1.178], [0.0, 0.0, -1.178], [1.923, -9.993, -1.178], [0.0, -6.662, -1.178], [-1.923, -3.331, -1.178], [-5.77, -3.331, -1.178], [-3.846, 0.0, 1.178], [-1.923, -9.993, 1.178], [-3.846, -6.662, 1.178], [0.0, 0.0, 1.178], [1.923, -9.993, 1.178], [0.0, -6.662, 1.178], [-1.923, -3.331, 1.178], [-5.77, -3.331, 1.178], [1.923, -12.214, 1.963], [0.0, -8.883, 1.963], [-1.923, -5.552, 1.963], [-1.923, -12.214, 1.963], [-3.846, -8.883, 1.963], [-5.77, -5.552, 1.963], [0.0, -2.221, 1.963], [-3.846, -2.221, 1.963], [1.923, -12.214, 4.318], [0.0, -8.883, 4.318], [-1.923, -5.552, 4.318], [-1.923, -12.214, 4.318], [-3.846, -8.883, 4.318], [-5.77, -5.552, 4.318], [0.0, -2.221, 4.318], [-3.846, -2.221, 4.318], [-3.846, -11.104, 5.104], [1.923, -7.773, 5.104], [0.0, -4.442, 5.104], [0.0, -11.104, 5.104], [-1.923, -7.773, 5.104], [-3.846, -4.442, 5.104], [-5.77, -1.11, 5.104], [-1.923, -1.11, 5.104], [0.042, -4.462, 7.443], [-1.965, -7.8, 7.444], [-3.848, -4.443, 7.448], [-1.906, -1.09, 7.442], [-0.02, -11.06, 7.458], [-5.768, -1.084, 7.47], [1.937, -7.804, 7.503], [-3.92, -11.119, 7.52], [-1.893, -3.334, 8.102], [-0.032, -6.711, 8.171], [0.021, -13.274, 8.183], [-1.975, -10.017, 8.248], [-5.745, -3.301, 8.264], [-3.829, -6.643, 8.295], [-0.005, -0.025, 8.328], [1.856, -10.0, 8.425], [-1.826, -3.364, 10.414], [-0.089, -6.725, 10.491], [0.085, -13.222, 10.531], [-2.004, -10.042, 10.63], [-5.698, -3.31, 10.641], [-3.737, -6.598, 10.686], [-0.023, -0.102, 10.721], [1.739, -9.998, 10.898], [-3.656, -2.13, 11.121], [-5.813, -5.613, 11.126], [-3.935, -8.853, 11.346], [-1.897, -12.305, 11.404], [-1.786, -5.41, 11.487], [-0.002, -2.41, 11.494], [-0.285, -8.804, 11.697], [1.963, -12.292, 11.707], [1.014, -5.576, 13.177], [-3.101, -1.378, 13.196], [-2.942, -10.111, 13.253], [-0.792, -4.073, 13.614], [-0.814, -12.934, 13.63], [-4.596, -8.535, 13.77], [-0.242, -1.716, 13.993], [-0.186, -10.632, 14.039], [-4.056, -6.166, 14.1], [0.908, -7.575, 14.16], [-3.024, -12.112, 14.193], [-3.004, -3.237, 14.274], [2.27, -13.038, 14.266], [-1.406, -8.577, 14.334], [-5.796, -1.676, 14.439], [-1.899, -6.149, 14.452], [-5.306, -4.119, 14.504], [1.934, -10.57, 14.509], [0.264, -4.134, 15.789], [0.29, -13.016, 15.788], [-3.52, -8.558, 15.847], [-1.471, -11.288, 16.094], [-1.457, -2.398, 16.118], [-5.286, -6.825, 16.174], [-4.61, -4.5, 16.733], [-0.757, -8.947, 16.645], [-0.789, -0.068, 16.635], [0.229, -5.968, 16.927], [-3.615, -10.412, 16.943], [-3.628, -1.526, 16.924], [-2.118, -6.881, 16.94], [1.708, -11.332, 16.915], [-5.992, -2.423, 16.926], [-6.373, 0.002, 17.134], [-2.493, -4.442, 17.175], [1.343, -8.886, 17.162], [-0.342, -2.439, 18.339], [-4.171, -6.886, 18.368], [-0.339, -11.325, 18.331], [-2.069, -9.599, 18.72], [-2.077, -0.711, 18.71], [-5.927, -5.154, 18.726], [-5.263, -2.808, 19.271], [-1.403, -7.266, 19.283], [2.428, -11.71, 19.294], [-0.401, -4.258, 19.519], [-4.242, -8.713, 19.532], [-0.39, -13.129, 19.534], [-2.755, -5.188, 19.53], [1.088, -9.637, 19.531], [-6.617, -0.736, 19.514], [-3.144, -11.631, 19.774], [-3.151, -2.744, 19.782], [0.713, -7.197, 19.768], [-0.968, -0.757, 20.944], [-4.802, -5.19, 20.943], [-0.961, -9.656, 20.948], [-2.706, -7.909, 21.32], [1.148, -12.352, 21.362], [-6.55, -3.468, 21.302]]}, "structure_relaxed_in_r2scan": {"lattice_angstrom": [[-7.693, 0.0, 0.0], [3.846, -13.324, 0.0], [5.105, -5.22, 36.869]], "species": ["P", "P", "P", "W", "P", "W", "P", "W", "P", "P", "P", "P", "P", "P", "P", "W", "W", "W", "P", "P", "W", "P", "W", "P", "W", "P", "P", "P", "P", "P", "Si", "Si", "Si", "Si", "Si", "Si", "Si", "Si", "Si", "Si", "Si", "Si", "Si", "Si", "Si", "Si", "Si", "Si", "Si", "Si", "Si", "Si", "Si", "Si", "Si", "Si", "Si", "Si", "Si", "Si", "Si", "Si", "Si", "Si", "Si", "Si", "Si", "Si", "Si", "Si", "Si", "Si", "Si", "Si", "Si", "Si", "Si", "Si", "Si", "Si", "Si", "Si", "Si", "Si", "Si", "Si", "Si", "Si", "Si", "Si", "Si", "Si", "Si", "Si", "Si", "Si", "Si", "Si", "Si", "Si", "Si", "Si", "Si", "Si", "Si", "Si", "Si", "Si", "Si", "Si", "Si", "Si", "Si", "Si", "Si", "Si", "Si", "Si", "Si", "Si", "Si", "Si", "Si", "Si", "Si", "Si", "Si", "Si", "Si", "Si", "Si", "Si", "Si", "Si", "Si", "Si", "Si", "Si", "Si", "Si", "Si", "Si", "Si", "Si", "Si", "Si", "Si", "Si", "Si", "Si", "P", "P", "P", "W", "W", "W", "P", "P", "P", "P", "P", "P", "W", "W", "P", "P", "W", "P", "P", "P", "P", "W", "W", "W", "P", "P", "P", "P", "P", "P", "W", "W", "W", "P", "P", "P", "P", "P", "P", "W", "W", "W", "P", "P", "P", "P", "P", "P", "W", "W", "W", "P", "P", "P", "P", "P", "P", "W", "W", "W"], "cartesian_positions_angstrom": [[0.51, -9.244, -15.007], [-7.158, -0.346, -14.992], [-3.326, -4.807, -14.949], [-4.67, -2.745, -14.746], [-2.323, -1.789, -14.766], [-0.819, -7.173, -14.736], [-2.312, -10.684, -14.752], [3.041, -11.623, -14.74], [1.522, -6.224, -14.71], [-5.057, -0.283, -14.542], [-1.206, -4.72, -14.535], [2.607, -9.167, -14.53], [-6.746, -2.704, -13.312], [0.992, -11.565, -13.296], [-2.858, -7.133, -13.209], [-0.797, -9.91, -12.984], [-0.771, -0.951, -12.972], [-4.621, -5.45, -12.905], [-0.018, -7.57, -12.451], [-4.004, -3.095, -12.394], [2.423, -9.888, -12.251], [-4.041, -11.945, -12.261], [-5.293, -1.015, -12.236], [-2.986, -0.141, -12.219], [-1.448, -5.442, -12.185], [-2.988, -9.044, -12.147], [0.863, -4.481, -12.016], [-1.885, -2.938, -12.041], [-1.849, -11.901, -11.999], [2.014, -7.486, -11.793], [0.271, -0.949, -10.659], [0.689, -10.473, -10.552], [-3.533, -5.646, -10.596], [-6.211, -2.88, -10.525], [-1.445, -9.213, -10.434], [-0.192, -12.735, -10.401], [-0.996, -6.916, -10.297], [-2.116, -3.914, -10.136], [1.83, -10.026, -8.384], [-3.81, -6.607, -8.393], [-7.654, -0.055, -8.413], [-5.7, -3.343, -8.285], [-1.959, -9.986, -8.262], [0.03, -13.341, -8.179], [0.004, -6.69, -8.192], [-1.771, -3.345, -7.992], [-3.915, -8.864, -7.581], [1.978, -12.225, -7.511], [-1.937, -12.228, -7.497], [-5.736, -5.553, -7.51], [-3.794, -2.25, -7.458], [-0.019, -8.913, -7.425], [0.141, -2.178, -7.414], [-1.917, -5.6, -7.383], [0.0, -2.221, -5.104], [1.923, -12.214, -5.104], [0.0, -8.883, -5.104], [-3.846, -2.221, -5.104], [-1.923, -12.214, -5.104], [-3.846, -8.883, -5.104], [-5.77, -5.552, -5.104], [-1.923, -5.552, -5.104], [-5.77, -1.11, -4.318], [-3.846, -11.104, -4.318], [1.923, -7.773, -4.318], [-1.923, -1.11, -4.318], [0.0, -11.104, -4.318], [-1.923, -7.773, -4.318], [-3.846, -4.442, -4.318], [0.0, -4.442, -4.318], [-5.77, -1.11, -1.963], [-3.846, -11.104, -1.963], [1.923, -7.773, -1.963], [-1.923, -1.11, -1.963], [0.0, -11.104, -1.963], [-1.923, -7.773, -1.963], [-3.846, -4.442, -1.963], [0.0, -4.442, -1.963], [-3.846, 0.0, -1.178], [-1.923, -9.993, -1.178], [-3.846, -6.662, -1.178], [0.0, 0.0, -1.178], [1.923, -9.993, -1.178], [0.0, -6.662, -1.178], [-1.923, -3.331, -1.178], [-5.77, -3.331, -1.178], [-3.846, 0.0, 1.178], [-1.923, -9.993, 1.178], [-3.846, -6.662, 1.178], [0.0, 0.0, 1.178], [1.923, -9.993, 1.178], [0.0, -6.662, 1.178], [-1.923, -3.331, 1.178], [-5.77, -3.331, 1.178], [1.923, -12.214, 1.963], [0.0, -8.883, 1.963], [-1.923, -5.552, 1.963], [-1.923, -12.214, 1.963], [-3.846, -8.883, 1.963], [-5.77, -5.552, 1.963], [0.0, -2.221, 1.963], [-3.846, -2.221, 1.963], [1.923, -12.214, 4.318], [0.0, -8.883, 4.318], [-1.923, -5.552, 4.318], [-1.923, -12.214, 4.318], [-3.846, -8.883, 4.318], [-5.77, -5.552, 4.318], [0.0, -2.221, 4.318], [-3.846, -2.221, 4.318], [-3.846, -11.104, 5.104], [1.923, -7.773, 5.104], [0.0, -4.442, 5.104], [0.0, -11.104, 5.104], [-1.923, -7.773, 5.104], [-3.846, -4.442, 5.104], [-5.77, -1.11, 5.104], [-1.923, -1.11, 5.104], [0.05, -4.436, 7.447], [-1.954, -7.774, 7.437], [-3.837, -4.419, 7.436], [-1.904, -1.063, 7.452], [0.01, -11.031, 7.46], [-5.764, -1.067, 7.477], [1.95, -7.776, 7.498], [-3.898, -11.096, 7.524], [-1.888, -3.307, 8.107], [-0.019, -6.687, 8.164], [0.015, -13.24, 8.205], [-1.948, -9.99, 8.234], [-5.727, -3.285, 8.262], [-3.819, -6.607, 8.27], [0.004, 0.002, 8.339], [1.887, -9.96, 8.44], [-1.824, -3.352, 10.415], [-0.084, -6.719, 10.483], [0.098, -13.21, 10.567], [-1.989, -10.025, 10.586], [-5.699, -3.303, 10.642], [-3.711, -6.561, 10.645], [-0.016, -0.096, 10.737], [1.767, -9.982, 10.938], [-3.663, -2.126, 11.145], [-5.79, -5.613, 11.114], [-3.856, -8.794, 11.33], [-1.93, -12.251, 11.438], [-1.762, -5.406, 11.472], [0.012, -2.402, 11.501], [-0.283, -8.798, 11.679], [1.985, -12.276, 11.732], [0.994, -5.646, 13.172], [-3.091, -1.461, 13.243], [-2.982, -10.205, 13.276], [-0.787, -4.143, 13.633], [-0.812, -13.003, 13.579], [-4.588, -8.606, 13.734], [-0.257, -1.776, 13.982], [-0.198, -10.69, 14.007], [-4.038, -6.225, 14.087], [0.898, -7.653, 14.155], [-3.039, -12.196, 14.221], [-3.012, -3.328, 14.275], [2.246, -13.094, 14.281], [-1.437, -8.645, 14.327], [-5.809, -1.73, 14.428], [-1.892, -6.194, 14.466], [-5.334, -4.188, 14.473], [1.927, -10.615, 14.483], [0.261, -4.178, 15.784], [0.276, -13.043, 15.764], [-3.52, -8.605, 15.814], [-1.468, -11.324, 16.081], [-1.456, -2.426, 16.14], [-5.277, -6.856, 16.169], [-4.618, -4.526, 16.721], [-0.773, -8.97, 16.636], [-0.81, -0.106, 16.662], [0.221, -6.0, 16.931], [-3.626, -10.441, 16.926], [-3.645, -1.552, 16.909], [-2.128, -6.915, 16.96], [1.703, -11.357, 16.902], [-5.996, -2.452, 16.934], [-6.389, -0.023, 17.133], [-2.505, -4.468, 17.171], [1.325, -8.907, 17.158], [-0.35, -2.45, 18.335], [-4.184, -6.903, 18.359], [-0.349, -11.342, 18.322], [-2.078, -9.617, 18.723], [-2.094, -0.726, 18.714], [-5.925, -5.166, 18.731], [-5.282, -2.82, 19.282], [-1.419, -7.277, 19.292], [2.41, -11.725, 19.294], [-0.421, -4.259, 19.511], [-4.268, -8.719, 19.525], [-0.422, -13.139, 19.519], [-2.772, -5.2, 19.536], [1.071, -9.651, 19.532], [-6.631, -0.749, 19.519], [-3.165, -11.633, 19.767], [-3.174, -2.751, 19.773], [0.692, -7.196, 19.771], [-0.985, -0.758, 20.94], [-4.82, -5.191, 20.95], [-0.977, -9.657, 20.948], [-2.72, -7.912, 21.32], [1.129, -12.358, 21.353], [-6.566, -3.474, 21.303]]}}, {"contact_face": "(010)", "contact_strains_percent": [4.7, 2.8], "area_angstrom2": 102.5, "formula": "P61Si144W24", "electron_barrier_eV": 0.17, "hole_barrier_eV": 0.95, "interface_energy_J_per_m2": 1.18, "k_mesh": [4, 2, 1], "largest_force_eV_per_angstrom": 0.04, "relaxation_settled": true, "thickest_mixed_layer_angstrom": 0.0, "contact_atoms": 85, "contact_atoms_over_3.6_angstrom_from_the_semiconductors": 52, "structure_from_the_learned_potential": {"lattice_angstrom": [[0.0, 6.662, 0.0], [-15.386, 0.0, 0.0], [-5.109, 0.636, 41.323]], "species": ["P", "P", "P", "P", "P", "P", "W", "W", "W", "W", "W", "W", "P", "P", "P", "P", "P", "P", "P", "P", "P", "P", "P", "P", "Si", "Si", "Si", "Si", "Si", "Si", "Si", "Si", "Si", "Si", "Si", "Si", "Si", "Si", "Si", "Si", "Si", "Si", "Si", "Si", "Si", "Si", "Si", "Si", "Si", "Si", "Si", "Si", "Si", "Si", "Si", "Si", "Si", "Si", "Si", "Si", "Si", "Si", "Si", "Si", "Si", "Si", "Si", "Si", "Si", "Si", "Si", "Si", "Si", "Si", "Si", "Si", "Si", "Si", "Si", "Si", "Si", "Si", "Si", "Si", "Si", "Si", "Si", "Si", "Si", "Si", "Si", "Si", "Si", "Si", "Si", "Si", "Si", "Si", "Si", "Si", "Si", "Si", "Si", "Si", "Si", "Si", "Si", "Si", "Si", "Si", "Si", "Si", "Si", "Si", "Si", "Si", "Si", "Si", "Si", "Si", "Si", "Si", "Si", "Si", "Si", "Si", "Si", "Si", "Si", "Si", "Si", "Si", "Si", "Si", "Si", "Si", "Si", "Si", "Si", "Si", "Si", "Si", "Si", "Si", "Si", "Si", "Si", "Si", "Si", "Si", "Si", "Si", "Si", "Si", "Si", "Si", "Si", "Si", "Si", "Si", "Si", "Si", "Si", "Si", "Si", "Si", "Si", "P", "Si", "P", "P", "P", "P", "P", "P", "P", "P", "P", "P", "P", "P", "W", "W", "W", "W", "W", "W", "P", "P", "P", "P", "P", "P", "P", "P", "P", "P", "P", "P", "W", "W", "W", "W", "W", "W", "P", "P", "P", "P", "P", "P", "P", "P", "P", "P", "P", "P", "W", "W", "W", "W", "W", "W", "P", "P", "P", "P", "P", "P"], "cartesian_positions_angstrom": [[-3.877, 2.208, -17.193], [-8.979, 2.185, -17.12], [-14.109, 5.538, -17.126], [-3.895, 5.554, -17.097], [-8.95, 5.524, -17.048], [-14.123, 2.223, -17.049], [-10.894, 3.864, -16.877], [-0.657, 0.561, -16.904], [-0.656, 3.886, -16.893], [-10.896, 0.511, -16.819], [-5.777, 0.584, -16.781], [-5.772, 3.826, -16.774], [-2.164, 2.207, -15.884], [-2.137, 5.557, -15.832], [-7.29, 2.195, -15.744], [-12.407, 5.501, -15.753], [-12.326, 2.179, -15.741], [-7.158, 5.509, -15.482], [-4.678, 3.777, -14.574], [-10.026, 3.74, -14.512], [-4.807, 0.744, -14.516], [-15.222, 0.53, -14.476], [-15.326, 4.013, -14.455], [-10.126, 0.587, -14.409], [-8.543, 2.106, -13.882], [-8.957, 5.535, -13.763], [-3.233, 2.22, -13.74], [-13.294, 4.823, -13.732], [-1.323, 5.665, -13.71], [-5.548, 5.55, -13.635], [-11.936, 2.909, -13.6], [-0.738, 2.216, -13.382], [-7.784, 2.19, -11.551], [-13.408, 5.524, -11.46], [-9.443, 5.511, -11.417], [-3.814, 2.234, -11.407], [-11.612, 2.226, -11.38], [-1.858, 5.547, -11.391], [-5.709, 5.547, -11.331], [-0.05, 2.229, -11.184], [-11.45, 6.629, -10.736], [-5.811, 3.286, -10.723], [-9.633, 3.306, -10.621], [-3.78, 0.014, -10.615], [-7.623, 0.027, -10.586], [-15.32, 6.636, -10.587], [-13.476, 3.35, -10.522], [-1.965, 3.358, -10.488], [-11.512, 6.653, -8.328], [-5.796, 3.311, -8.318], [-9.618, 3.324, -8.256], [-3.819, 6.666, -8.249], [-7.67, 0.021, -8.235], [-15.353, 6.648, -8.23], [-13.469, 3.339, -8.189], [-1.951, 3.36, -8.167], [-7.693, 4.442, -7.48], [-9.612, 1.105, -7.47], [-11.53, 4.453, -7.467], [-13.427, 1.099, -7.468], [-3.892, 4.446, -7.46], [-5.746, 1.118, -7.461], [-1.901, 1.111, -7.458], [-0.005, 4.444, -7.429], [-5.77, 1.11, -5.104], [-7.693, 4.442, -5.104], [-1.923, 1.11, -5.104], [-3.846, 4.442, -5.104], [-13.462, 1.11, -5.104], [0.0, 4.442, -5.104], [-9.616, 1.11, -5.104], [-11.539, 4.442, -5.104], [-3.846, 2.221, -4.318], [-5.77, 5.552, -4.318], [0.0, 2.221, -4.318], [-1.923, 5.552, -4.318], [-11.539, 2.221, -4.318], [-13.462, 5.552, -4.318], [-7.693, 2.221, -4.318], [-9.616, 5.552, -4.318], [-3.846, 2.221, -1.963], [-5.77, 5.552, -1.963], [0.0, 2.221, -1.963], [-1.923, 5.552, -1.963], [-11.539, 2.221, -1.963], [-13.462, 5.552, -1.963], [-7.693, 2.221, -1.963], [-9.616, 5.552, -1.963], [-1.923, 3.331, -1.178], [-3.846, 0.0, -1.178], [-13.462, 3.331, -1.178], [0.0, 6.662, -1.178], [-9.616, 3.331, -1.178], [-11.539, 6.662, -1.178], [-5.77, 3.331, -1.178], [-7.693, 6.662, -1.178], [-1.923, 3.331, 1.178], [-3.846, 6.662, 1.178], [-13.462, 3.331, 1.178], [0.0, 6.662, 1.178], [-9.616, 3.331, 1.178], [-11.539, 6.662, 1.178], [-5.77, 3.331, 1.178], [-7.693, 6.662, 1.178], [0.0, 4.442, 1.963], [-1.923, 1.11, 1.963], [-11.539, 4.442, 1.963], [-13.462, 1.11, 1.963], [-7.693, 4.442, 1.963], [-9.616, 1.11, 1.963], [-3.846, 4.442, 1.963], [-5.77, 1.11, 1.963], [0.0, 4.442, 4.318], [-1.923, 1.11, 4.318], [-11.539, 4.442, 4.318], [-13.462, 1.11, 4.318], [-7.693, 4.442, 4.318], [-9.616, 1.11, 4.318], [-3.846, 4.442, 4.318], [-5.77, 1.11, 4.318], [-13.462, 5.552, 5.104], [0.0, 2.221, 5.104], [-9.616, 5.552, 5.104], [-11.539, 2.221, 5.104], [-5.77, 5.552, 5.104], [-7.693, 2.221, 5.104], [-1.923, 5.552, 5.104], [-3.846, 2.221, 5.104], [-9.593, 5.54, 7.445], [-7.702, 2.222, 7.45], [-1.916, 5.56, 7.457], [-11.583, 2.218, 7.46], [-5.777, 5.528, 7.461], [-13.447, 5.553, 7.462], [-3.863, 2.231, 7.465], [-0.015, 2.221, 7.492], [-9.65, 3.307, 8.193], [-3.862, 6.661, 8.194], [-11.497, 6.65, 8.22], [-7.68, 0.013, 8.23], [-1.944, 3.353, 8.262], [-15.367, 6.642, 8.271], [-5.791, 3.309, 8.297], [-13.493, 3.358, 8.301], [-9.695, 3.323, 10.525], [-3.899, 6.652, 10.529], [-11.436, 6.64, 10.568], [-7.671, 0.031, 10.586], [-1.984, 3.376, 10.631], [-15.349, 6.638, 10.645], [-5.84, 3.302, 10.687], [-13.514, 3.4, 10.695], [-1.951, 1.1, 11.208], [-13.339, 1.123, 11.236], [-7.805, 4.462, 11.262], [-3.944, 4.468, 11.403], [-9.559, 1.145, 11.43], [-11.542, 4.454, 11.453], [-5.754, 1.074, 11.499], [-0.098, 4.445, 11.589], [-8.528, 4.514, 13.462], [-1.814, 1.105, 13.497], [-13.007, 1.17, 13.513], [-4.142, 5.025, 13.688], [-8.996, 1.233, 13.773], [-5.546, 0.312, 13.776], [-11.06, 4.558, 13.832], [-15.122, 1.782, 13.936], [-0.661, 4.143, 13.969], [-2.557, 2.944, 14.482], [-7.584, 2.823, 14.522], [-7.614, 6.267, 14.535], [-12.686, 5.932, 14.579], [-2.259, 5.915, 14.581], [-12.088, 2.758, 14.81], [-4.703, 1.101, 15.808], [-9.881, 1.24, 15.89], [-4.669, 4.462, 15.858], [-14.921, 4.471, 15.905], [-9.844, 4.554, 15.974], [-14.87, 1.239, 15.998], [-3.214, 2.808, 16.908], [-13.45, 6.124, 16.958], [-3.191, 6.137, 16.95], [-8.369, 2.85, 16.972], [-13.39, 2.89, 17.004], [-8.334, 6.206, 16.984], [-6.448, 4.524, 17.152], [-1.298, 1.176, 17.204], [-6.406, 1.174, 17.187], [-1.264, 4.463, 17.25], [-11.558, 1.124, 17.26], [-11.516, 4.536, 17.329], [-3.839, 1.157, 18.712], [-14.078, 1.177, 18.745], [-8.954, 1.182, 18.752], [-3.822, 4.489, 18.707], [-14.097, 4.51, 18.777], [-8.955, 4.517, 18.749], [-5.759, 6.16, 18.955], [-0.628, 6.18, 18.993], [-10.892, 6.192, 19.05], [-5.756, 2.856, 18.939], [-0.643, 2.818, 19.013], [-10.887, 2.818, 19.018], [-2.173, 1.17, 20.138], [-12.424, 1.171, 20.174], [-7.262, 1.174, 20.123], [-2.162, 4.494, 20.141], [-12.416, 4.509, 20.18], [-7.273, 4.51, 20.128], [-4.698, 6.167, 21.273], [-14.986, 6.171, 21.306], [-9.864, 6.178, 21.339], [-4.71, 2.844, 21.267], [-14.97, 2.826, 21.311], [-9.855, 2.842, 21.31], [-3.192, 1.202, 22.46], [-13.46, 1.138, 22.476], [-8.313, 1.16, 22.427], [-3.197, 4.484, 22.451], [-13.453, 4.525, 22.476], [-8.314, 4.54, 22.434], [-1.269, 6.168, 22.704], [-11.523, 6.164, 22.781], [-6.374, 6.178, 22.667], [-1.254, 2.823, 22.717], [-11.542, 2.834, 22.72], [-6.38, 2.852, 22.662]]}, "structure_relaxed_in_r2scan": {"lattice_angstrom": [[0.0, 6.662, 0.0], [-15.386, 0.0, 0.0], [-5.082, 0.64, 41.314]], "species": ["P", "P", "P", "P", "P", "P", "W", "W", "W", "W", "W", "W", "P", "P", "P", "P", "P", "P", "P", "P", "P", "P", "P", "P", "Si", "Si", "Si", "Si", "Si", "Si", "Si", "Si", "Si", "Si", "Si", "Si", "Si", "Si", "Si", "Si", "Si", "Si", "Si", "Si", "Si", "Si", "Si", "Si", "Si", "Si", "Si", "Si", "Si", "Si", "Si", "Si", "Si", "Si", "Si", "Si", "Si", "Si", "Si", "Si", "Si", "Si", "Si", "Si", "Si", "Si", "Si", "Si", "Si", "Si", "Si", "Si", "Si", "Si", "Si", "Si", "Si", "Si", "Si", "Si", "Si", "Si", "Si", "Si", "Si", "Si", "Si", "Si", "Si", "Si", "Si", "Si", "Si", "Si", "Si", "Si", "Si", "Si", "Si", "Si", "Si", "Si", "Si", "Si", "Si", "Si", "Si", "Si", "Si", "Si", "Si", "Si", "Si", "Si", "Si", "Si", "Si", "Si", "Si", "Si", "Si", "Si", "Si", "Si", "Si", "Si", "Si", "Si", "Si", "Si", "Si", "Si", "Si", "Si", "Si", "Si", "Si", "Si", "Si", "Si", "Si", "Si", "Si", "Si", "Si", "Si", "Si", "Si", "Si", "Si", "Si", "Si", "Si", "Si", "Si", "Si", "Si", "Si", "Si", "Si", "Si", "Si", "Si", "P", "Si", "P", "P", "P", "P", "P", "P", "P", "P", "P", "P", "P", "P", "W", "W", "W", "W", "W", "W", "P", "P", "P", "P", "P", "P", "P", "P", "P", "P", "P", "P", "W", "W", "W", "W", "W", "W", "P", "P", "P", "P", "P", "P", "P", "P", "P", "P", "P", "P", "W", "W", "W", "W", "W", "W", "P", "P", "P", "P", "P", "P"], "cartesian_positions_angstrom": [[-3.931, 2.2, -17.149], [-9.021, 2.183, -17.092], [-14.145, 5.526, -17.112], [-3.917, 5.538, -17.082], [-8.941, 5.528, -17.017], [-14.166, 2.216, -17.069], [-10.929, 3.854, -16.866], [-0.701, 0.556, -16.906], [-0.695, 3.877, -16.888], [-10.931, 0.512, -16.821], [-5.8, 0.566, -16.805], [-5.798, 3.828, -16.797], [-2.231, 2.192, -15.87], [-2.176, 5.55, -15.805], [-7.329, 2.182, -15.743], [-12.455, 5.496, -15.732], [-12.413, 2.155, -15.751], [-7.137, 5.505, -15.356], [-4.802, 3.686, -14.502], [-10.036, 3.719, -14.488], [-4.863, 0.805, -14.488], [-15.21, 0.524, -14.462], [-15.351, 4.014, -14.434], [-10.182, 0.644, -14.377], [-8.531, 2.111, -13.839], [-9.033, 5.552, -13.76], [-3.196, 2.241, -13.756], [-13.311, 4.772, -13.709], [-1.33, 5.679, -13.698], [-5.496, 5.566, -13.644], [-11.912, 2.853, -13.588], [-0.729, 2.215, -13.357], [-7.767, 2.205, -11.529], [-13.428, 5.524, -11.446], [-9.482, 5.531, -11.423], [-3.84, 2.227, -11.437], [-11.608, 2.233, -11.347], [-1.896, 5.538, -11.387], [-5.719, 5.559, -11.342], [-0.024, 2.234, -11.175], [-11.476, 6.629, -10.715], [-5.803, 3.302, -10.705], [-9.632, 3.319, -10.62], [-3.803, 0.026, -10.605], [-7.64, 0.027, -10.597], [-15.351, 6.63, -10.589], [-13.47, 3.354, -10.495], [-1.977, 3.337, -10.506], [-11.517, 6.658, -8.314], [-5.801, 3.316, -8.31], [-9.617, 3.332, -8.255], [-3.819, 6.664, -8.247], [-7.669, 0.025, -8.241], [-15.36, 6.646, -8.233], [-13.471, 3.344, -8.172], [-1.957, 3.355, -8.18], [-7.693, 4.446, -7.476], [-9.611, 1.108, -7.471], [-11.529, 4.453, -7.46], [-13.435, 1.097, -7.468], [-3.893, 4.443, -7.459], [-5.746, 1.119, -7.462], [-1.905, 1.108, -7.458], [-0.017, 4.442, -7.43], [-5.77, 1.11, -5.104], [-7.693, 4.442, -5.104], [-1.923, 1.11, -5.104], [-3.846, 4.442, -5.104], [-13.462, 1.11, -5.104], [0.0, 4.442, -5.104], [-9.616, 1.11, -5.104], [-11.539, 4.442, -5.104], [-3.846, 2.221, -4.318], [-5.77, 5.552, -4.318], [0.0, 2.221, -4.318], [-1.923, 5.552, -4.318], [-11.539, 2.221, -4.318], [-13.462, 5.552, -4.318], [-7.693, 2.221, -4.318], [-9.616, 5.552, -4.318], [-3.846, 2.221, -1.963], [-5.77, 5.552, -1.963], [0.0, 2.221, -1.963], [-1.923, 5.552, -1.963], [-11.539, 2.221, -1.963], [-13.462, 5.552, -1.963], [-7.693, 2.221, -1.963], [-9.616, 5.552, -1.963], [-1.923, 3.331, -1.178], [-3.846, 0.0, -1.178], [-13.462, 3.331, -1.178], [0.0, 6.662, -1.178], [-9.616, 3.331, -1.178], [-11.539, 6.662, -1.178], [-5.77, 3.331, -1.178], [-7.693, 6.662, -1.178], [-1.923, 3.331, 1.178], [-3.846, 6.662, 1.178], [-13.462, 3.331, 1.178], [0.0, 6.662, 1.178], [-9.616, 3.331, 1.178], [-11.539, 6.662, 1.178], [-5.77, 3.331, 1.178], [-7.693, 6.662, 1.178], [0.0, 4.442, 1.963], [-1.923, 1.11, 1.963], [-11.539, 4.442, 1.963], [-13.462, 1.11, 1.963], [-7.693, 4.442, 1.963], [-9.616, 1.11, 1.963], [-3.846, 4.442, 1.963], [-5.77, 1.11, 1.963], [0.0, 4.442, 4.318], [-1.923, 1.11, 4.318], [-11.539, 4.442, 4.318], [-13.462, 1.11, 4.318], [-7.693, 4.442, 4.318], [-9.616, 1.11, 4.318], [-3.846, 4.442, 4.318], [-5.77, 1.11, 4.318], [-13.462, 5.552, 5.104], [0.0, 2.221, 5.104], [-9.616, 5.552, 5.104], [-11.539, 2.221, 5.104], [-5.77, 5.552, 5.104], [-7.693, 2.221, 5.104], [-1.923, 5.552, 5.104], [-3.846, 2.221, 5.104], [-9.583, 5.545, 7.448], [-7.695, 2.226, 7.451], [-1.902, 5.56, 7.458], [-11.572, 2.221, 7.461], [-5.769, 5.533, 7.462], [-13.432, 5.556, 7.463], [-3.852, 2.234, 7.459], [0.0, 2.22, 7.485], [-9.642, 3.31, 8.204], [-3.849, 6.662, 8.189], [-11.483, 6.654, 8.23], [-7.672, 0.017, 8.238], [-1.928, 3.345, 8.251], [-15.353, 6.641, 8.271], [-5.777, 3.308, 8.289], [-13.484, 3.356, 8.294], [-9.671, 3.339, 10.536], [-3.88, 6.648, 10.52], [-11.428, 6.625, 10.578], [-7.652, 0.038, 10.595], [-1.945, 3.367, 10.615], [-15.333, 6.631, 10.648], [-5.793, 3.307, 10.672], [-13.484, 3.389, 10.678], [-1.936, 1.092, 11.204], [-13.332, 1.117, 11.246], [-7.749, 4.461, 11.259], [-3.892, 4.463, 11.389], [-9.558, 1.152, 11.432], [-11.535, 4.447, 11.478], [-5.725, 1.08, 11.496], [-0.063, 4.431, 11.574], [-8.499, 4.528, 13.435], [-1.826, 1.089, 13.494], [-12.984, 1.178, 13.526], [-4.127, 4.964, 13.684], [-8.966, 1.274, 13.769], [-5.558, 0.251, 13.754], [-10.992, 4.575, 13.839], [-15.124, 1.776, 13.94], [-0.643, 4.104, 13.941], [-2.567, 2.953, 14.466], [-7.538, 2.846, 14.508], [-7.626, 6.281, 14.523], [-12.718, 5.905, 14.539], [-2.257, 5.886, 14.57], [-12.091, 2.778, 14.775], [-4.741, 1.093, 15.789], [-9.901, 1.252, 15.852], [-4.71, 4.448, 15.884], [-14.948, 4.467, 15.919], [-9.913, 4.556, 15.961], [-14.909, 1.236, 16.01], [-3.22, 2.805, 16.926], [-13.468, 6.136, 16.98], [-3.206, 6.145, 16.965], [-8.387, 2.852, 16.979], [-13.413, 2.876, 17.023], [-8.359, 6.194, 16.983], [-6.466, 4.524, 17.171], [-1.308, 1.175, 17.221], [-6.427, 1.168, 17.185], [-1.288, 4.469, 17.246], [-11.553, 1.126, 17.259], [-11.547, 4.534, 17.309], [-3.837, 1.155, 18.718], [-14.07, 1.173, 18.762], [-8.962, 1.18, 18.744], [-3.832, 4.484, 18.716], [-14.11, 4.503, 18.784], [-8.964, 4.511, 18.75], [-5.77, 6.17, 18.968], [-0.643, 6.166, 18.996], [-10.908, 6.181, 19.042], [-5.77, 2.838, 18.949], [-0.65, 2.827, 19.015], [-10.902, 2.826, 19.016], [-2.186, 1.17, 20.158], [-12.429, 1.168, 20.195], [-7.293, 1.173, 20.143], [-2.183, 4.493, 20.155], [-12.44, 4.502, 20.195], [-7.295, 4.507, 20.145], [-4.72, 6.167, 21.255], [-14.993, 6.164, 21.307], [-9.882, 6.173, 21.322], [-4.741, 2.838, 21.26], [-14.988, 2.831, 21.303], [-9.884, 2.843, 21.297], [-3.209, 1.189, 22.461], [-13.464, 1.15, 22.487], [-8.333, 1.157, 22.439], [-3.209, 4.489, 22.448], [-13.465, 4.511, 22.49], [-8.334, 4.523, 22.444], [-1.263, 6.162, 22.714], [-11.53, 6.166, 22.766], [-6.386, 6.174, 22.667], [-1.27, 2.817, 22.713], [-11.54, 2.835, 22.726], [-6.401, 2.849, 22.664]]}}], "notes_on_the_results": {"notes": ["the search could add or remove atoms at the chemical potentials given, as if from a reservoir, and the interface energy includes what that gained; had the two crystals been their only source, with pure elements left over, the same cells would give 1.54 J/m², or less if those elements reacted in turn"]}, "run_times": ["structure search with the learned potential PET-MAD, 7 runs (136 to 254 atoms): 608 to 1,092 s each on 16 vCPUs (AMD EPYC, Intel Xeon).", "r²SCAN relaxation in our DFT code, 4 runs (210 to 252 atoms): 202 to 1,157 s each on 16 vCPUs (AMD EPYC, Intel Xeon).", "r²SCAN single point in our DFT code (212 atoms): 847 s on 16 vCPUs (AMD EPYC).", "r²SCAN single point in our DFT code (252 atoms): 202 s on 60 vCPUs (AMD EPYC).", "r²SCAN single point in our DFT code, 2 runs (210 to 229 atoms): 127 to 466 s each on 16 vCPUs (AMD EPYC, Intel Xeon)."]}